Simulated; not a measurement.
{"material": "amorphous Si₂₉B₂₈Al₂₇Zr₁₆ oxynitride with 19% N", "family": "silicate glasses and oxynitrides", "design": {"base": "Al", "second": "Si", "second_percent": 29, "third": "Zr", "third_percent": 16, "fourth": "B", "fourth_percent": 28, "nitrogen": 19}, "nominal_atomic_percent": {"Al": 10.48, "B": 10.87, "N": 11.62, "O": 49.55, "Si": 11.26, "Zr": 6.21}, "method": "One cell of this glass, which learned potentials quenched from the melt and DFT then relaxed. One cell's values scatter about the glass's. Springs kept the hot anions from pairing. So fast a quench leaves more disorder than a real glass has, and the composition may really crystallise or unmix. VASP then calculated the cells in r²SCAN+rVV10 at one k-point, without spin. A cell counts as relaxed if no force is over 0.15 eV/Å. A learned potential proposes how the ions follow a strain or a field, and directions in which it slides are pinned. That can leave one cell's modulus a fifth too high. The moduli are Voigt's averages, an upper bound. Neighbours are counted within 1.32 times the cation's usual distance to its three nearest anions, and their means are over the cations. The mean bond length averages each kind of bond's median. The formation energy is from the elements' crystals and molecules, whose runs had their own cutoff and k-meshes, with no correction. The electrons' responses are plain r²SCAN's. The spectrum is of independent electrons on a finer mesh, with the empty bands raised by HSE06's shift. Tauc's line is fitted where α is 30,000 to 200,000 per cm, and no gap is given where it ends well below the cells' lowest transitions. The index is at 633 nm, from ε∞ in a finite field, with that spectrum's dispersion.", "check_against_measurements": {"summary": "Against measurements on dense films and bulk glasses of oxides and oxynitrides, this method's mean error, and its root-mean-square error in a change, were: density 1% low and 5% (45 cases); Young's modulus 18% low and 21% (29 cases); index 1% high and 3% (34 cases); dielectric constant κ 3% low and 37% (76 cases); Tauc gap 13% low and 23% (31 cases, and 1 with no value). Over amorphous materials of all sorts, they were 1% high and 2% for 50 bond lengths, and 1% high and 13% for 53 coordination numbers. No formation energy or thermal conductivity was compared.", "properties": {"density": {"bar": "met", "least_change_taken_as_resolved": "12%"}, "Young's modulus": {"bar": "missed, with an error in a change of 21% (23% among films), against a bar of 11% and 64% for predicting no change", "least_change_taken_as_resolved": "26%"}, "refractive index": {"bar": "missed, with an error in a change of 4.1% among films, against a bar of 3.5% and 19% for predicting no change", "least_change_taken_as_resolved": "7%"}, "dielectric constant κ": {"bar": "missed, with an error in a change of 37% (45% among films), against a bar of 15% and 90% for predicting no change", "least_change_taken_as_resolved": "45%"}, "Tauc gap": {"bar": "missed, with an error in a change of 23%, against a bar of 9% and 39% for predicting no change", "least_change_taken_as_resolved": "26%"}, "mean bond length": {"bar": "missed, with an error in a change of 2.7% among films, against a bar of 2% and 22% for predicting no change", "least_change_taken_as_resolved": "4%"}, "mean coordination number": {"bar": "missed, with an error in a change of 13% (15% among films), against a bar of 10% and 69% for predicting no change", "least_change_taken_as_resolved": "17%"}}}, "caution": "Some of these results are doubtful; see the notes after them.", "atoms_in_the_cell": {"Al": 11, "B": 11, "N": 12, "O": 51, "Si": 12, "Zr": 6}, "density_g_per_cm3": 2.955, "youngs_modulus_gpa": 91.927, "mean_coordination": 4.025, "mean_bond_length_angstrom": 1.757, "formation_energy_ev_per_atom": -2.607, "static_dielectric_constant": 7.557, "refractive_index": 1.734, "tauc_gap_ev": 4.536, "bulk_modulus_gpa": 69.887, "shear_modulus_gpa": 35.887, "electronic_dielectric_constant": 2.938, "hse06_gap_between_levels_at_gamma_ev": 4.068, "failures": [], "structure_from_the_learned_potential": {"cubic_cell_side_angstrom": 10.894, "positions_angstrom": {"Al": [[9.888, 8.098, 10.767], [8.434, 1.175, 10.712], [8.85, 10.095, 1.719], [3.195, 7.863, 7.626], [2.878, 1.339, 0.339], [10.133, 7.577, 5.089], [6.151, 5.657, 4.854], [3.695, 4.071, 10.017], [7.687, 3.332, 3.528], [0.086, 2.773, 0.936], [6.188, 7.947, 3.068]], "B": [[6.035, 7.174, 7.595], [9.024, 7.967, 2.612], [1.432, 4.155, 2.213], [10.29, 5.53, 6.761], [8.589, 3.651, 1.199], [6.089, 0.393, 7.523], [3.747, 10.812, 2.37], [7.688, 0.404, 5.503], [1.061, 8.276, 9.154], [8.012, 6.815, 6.47], [5.504, 3.438, 7.727]], "N": [[2.459, 4.792, 2.868], [1.873, 7.313, 8.753], [2.93, 1.135, 2.298], [7.162, 0.523, 6.804], [9.227, 2.779, 0.446], [0.229, 9.091, 9.782], [2.314, 4.035, 6.565], [3.15, 2.59, 4.436], [6.59, 6.576, 6.42], [7.202, 4.174, 4.995], [5.026, 0.221, 8.364], [0.682, 1.068, 4.544]], "O": [[3.139, 9.627, 1.981], [7.491, 0.414, 1.687], [9.798, 10.646, 3.046], [0.026, 6.061, 5.69], [7.018, 0.297, 4.334], [9.112, 0.5, 5.453], [3.818, 5.728, 10.643], [0.815, 4.426, 1.002], [9.835, 8.475, 1.603], [10.498, 6.494, 10.509], [3.025, 9.906, 4.854], [7.768, 8.68, 2.551], [8.8, 5.595, 6.849], [0.023, 4.989, 7.818], [6.172, 2.369, 2.931], [6.843, 3.782, 7.699], [8.25, 8.534, 10.507], [6.649, 6.39, 3.405], [2.849, 9.645, 7.512], [6.996, 7.682, 8.468], [0.377, 8.847, 5.295], [3.469, 3.043, 0.538], [8.762, 7.849, 6.137], [5.116, 8.478, 4.321], [4.886, 2.944, 6.59], [5.794, 9.316, 10.286], [5.263, 4.808, 1.634], [2.055, 7.403, 0.972], [3.075, 7.383, 5.899], [2.908, 1.233, 6.847], [9.113, 2.292, 3.576], [1.049, 1.557, 0.198], [4.433, 0.53, 0.148], [0.541, 2.473, 8.068], [4.665, 7.475, 1.718], [8.032, 4.352, 2.077], [9.182, 3.186, 6.524], [5.076, 10.775, 2.716], [9.489, 7.17, 3.543], [4.749, 7.299, 7.993], [2.753, 7.551, 3.524], [6.315, 6.736, 10.847], [0.917, 2.864, 2.624], [0.26, 10.866, 7.544], [4.462, 5.106, 4.618], [6.877, 0.926, 10.05], [4.826, 3.538, 8.885], [9.631, 10.858, 0.303], [9.339, 1.179, 9.123], [2.034, 4.299, 9.323], [2.47, 0.553, 9.425]], "Si": [[5.572, 0.023, 10.068], [6.437, 0.742, 2.877], [3.329, 2.704, 6.126], [1.259, 3.906, 7.891], [3.092, 8.021, 1.987], [9.924, 0.972, 4.021], [6.815, 8.07, 10.023], [3.572, 8.42, 4.69], [7.875, 4.111, 6.481], [3.322, 0.213, 8.08], [5.055, 6.132, 0.757], [1.92, 1.764, 3.577]], "Zr": [[1.456, 6.065, 10.514], [2.607, 5.406, 4.867], [0.256, 0.253, 9.659], [4.146, 3.443, 2.59], [1.335, 10.374, 5.833], [9.776, 1.499, 7.274]]}}, "structure_relaxed_by_dft": {"cubic_cell_side_angstrom": 10.868, "positions_angstrom": {"Al": [[9.886, 8.107, 10.733], [8.406, 1.171, 10.703], [8.834, 10.06, 1.709], [3.171, 7.832, 7.607], [2.862, 1.34, 0.329], [10.115, 7.556, 5.083], [6.126, 5.647, 4.84], [3.696, 4.069, 9.994], [7.673, 3.34, 3.503], [0.075, 2.758, 0.967], [6.152, 7.938, 3.051]], "B": [[6.005, 7.156, 7.571], [8.984, 7.932, 2.609], [1.435, 4.159, 2.219], [10.268, 5.506, 6.761], [8.558, 3.668, 1.165], [6.088, 0.39, 7.513], [3.751, 10.79, 2.329], [7.671, 0.398, 5.495], [1.073, 8.266, 9.12], [7.992, 6.822, 6.471], [5.512, 3.422, 7.722]], "N": [[2.465, 4.8, 2.859], [1.848, 7.272, 8.711], [2.93, 1.127, 2.28], [7.175, 0.539, 6.806], [9.2, 2.781, 0.431], [0.272, 9.092, 9.782], [2.291, 4.001, 6.541], [3.181, 2.544, 4.423], [6.576, 6.58, 6.397], [7.194, 4.176, 4.977], [5.016, 0.205, 8.348], [0.683, 1.074, 4.537]], "O": [[3.141, 9.607, 1.937], [7.49, 0.423, 1.678], [9.78, 10.613, 3.035], [0.037, 6.046, 5.692], [6.985, 0.292, 4.334], [9.094, 0.494, 5.424], [3.817, 5.72, 10.622], [0.785, 4.421, 1.014], [9.806, 8.437, 1.603], [10.452, 6.49, 10.457], [3.011, 9.919, 4.827], [7.733, 8.663, 2.54], [8.782, 5.581, 6.837], [0.022, 4.96, 7.818], [6.17, 2.375, 2.917], [6.856, 3.766, 7.686], [8.24, 8.543, 10.479], [6.61, 6.376, 3.382], [2.833, 9.614, 7.505], [6.962, 7.68, 8.448], [0.388, 8.822, 5.249], [3.455, 3.042, 0.536], [8.763, 7.847, 6.153], [5.096, 8.465, 4.316], [4.883, 2.929, 6.59], [5.76, 9.275, 10.292], [5.264, 4.784, 1.636], [2.034, 7.384, 0.946], [3.048, 7.388, 5.877], [2.904, 1.223, 6.825], [9.097, 2.297, 3.544], [1.048, 1.561, 0.214], [4.416, 0.526, 0.157], [0.529, 2.437, 8.086], [4.651, 7.456, 1.714], [8.01, 4.363, 2.057], [9.2, 3.187, 6.478], [5.081, 10.742, 2.687], [9.439, 7.142, 3.556], [4.717, 7.247, 7.974], [2.732, 7.557, 3.502], [6.323, 6.712, 10.832], [0.946, 2.847, 2.624], [0.235, 10.832, 7.522], [4.433, 5.113, 4.652], [6.86, 0.905, 10.022], [4.841, 3.522, 8.886], [9.623, 10.839, 0.313], [9.289, 1.164, 9.105], [2.043, 4.276, 9.298], [2.472, 0.568, 9.402]], "Si": [[5.552, 0.008, 10.053], [6.43, 0.744, 2.87], [3.332, 2.694, 6.1], [1.253, 3.866, 7.881], [3.07, 8.006, 1.961], [9.908, 0.974, 4.002], [6.807, 8.052, 10.008], [3.547, 8.423, 4.672], [7.877, 4.098, 6.457], [3.319, 0.21, 8.058], [5.057, 6.111, 0.762], [1.939, 1.74, 3.574]], "Zr": [[1.43, 6.027, 10.483], [2.575, 5.413, 4.863], [0.252, 0.276, 9.642], [4.134, 3.414, 2.568], [1.323, 10.351, 5.831], [9.716, 1.48, 7.256]]}}, "notes_on_the_results": {"known_limit": "Over the 6 cells of amorphous Si₂₉B₂₈Al₂₇Zr₁₆ oxynitride with 19% N, 9 of the 66 B atoms have only two neighbours. The learned potential's fast quench often leaves such atoms, so boron's coordination here, and the properties that depend on it, needn't be a real glass's."}, "run_times": ["melt and quench on the learned potential PET-MAD-S 1.6 (with VASP's single points, to correct its pressure), 6 runs (98 to 103 atoms): 3,826 to 7,355 s each on 4 vCPUs (AMD EPYC, Intel Xeon).", "r²SCAN+rVV10 relaxation in VASP, 6 runs (98 to 103 atoms): 245 to 731 s each on 16 vCPUs (AMD EPYC, Intel Xeon).", "r²SCAN response to a field in VASP, 4 runs (98 to 103 atoms): 856 to 1,179 s each on 16 vCPUs (AMD EPYC, Intel Xeon).", "r²SCAN+rVV10 force constants in VASP, 4 runs (98 to 103 atoms): 455 to 795 s each on 16 vCPUs (AMD EPYC, Intel Xeon).", "r²SCAN+rVV10 elastic constants in VASP, 6 runs (98 to 103 atoms): 543 to 947 s each on 16 vCPUs (AMD EPYC, Intel Xeon).", "HSE06 levels in VASP, 4 runs (98 to 103 atoms): 120 to 177 s each on 16 vCPUs (AMD EPYC, Intel Xeon).", "r²SCAN optical spectrum in VASP, 4 runs (98 to 103 atoms): 461 to 578 s each on 16 vCPUs (AMD EPYC, Intel Xeon)."]}